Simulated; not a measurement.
{"formula": "K2CdSi", "space_group": "Cmcm", "property": "band gap", "method": {"name": "HSE06, without phonons or spin–orbit coupling, but for the values that name the coupling", "program": "dft", "known_error": "In our tests on 27 semiconductors to which it gave under 1 eV, HSE06 missed the measured gap by 0.2 eV on average."}, "notes": ["Coordinates of k are in the reciprocal axes of the conventional cell."], "structure": {"cell": {"a": 10.481, "b": 8.093, "c": 6.258}, "sites": [["K", "8g", 0.17, 0.3615, 0.25], ["Cd", "4a", 0, 0, 0], ["Si", "4c", 0, 0.7512, 0.25]], "relaxed_in": "r²SCAN", "starting_structure": "a calculated one from the Alexandria database"}, "values": {"band_gap_eV": 0.42, "gap_type": "indirect", "valence_top_at": "zone-boundary point k = (1, 0, 0)", "conduction_bottom_at": "Γ", "least_direct_gap_eV": 0.75, "least_direct_gap_at": "Γ", "band_gap_with_spin_orbit_eV": 0.42}, "ground_state": {"method": "r²SCAN", "program": "dft", "energy_above_hull_meV_per_atom": 23, "band_gap_eV": 0.25, "magnetic_order": "none"}, "notes_on_the_results": {"notes": ["Spin–orbit coupling doesn't change the gap in r²SCAN on this structure, and so is taken not to change HSE06's."]}, "run_times": {"this_property": ["HSE06 single point with band energies, 2 runs (8 atoms, 64 k-points): 23 s (bands at 4 k-points) and 28 s (bands at 2 k-points) on 16 vCPUs (Intel Xeon).", "r²SCAN+SOC single point with band energies (8 atoms, 72 k-points, with a search for the band edges over many further k-points): 7 s on 16 vCPUs (AMD EPYC).", "Together these used 15 vCPU-minutes.", "Of these, the runs added for a study of the band edges with spin–orbit coupling (methods run: r²SCAN+SOC) used 1.9 vCPU-minutes.", "A calculation may also rest on runs that weren't added for it."]}}